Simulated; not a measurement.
{"formula": "NaPF6·H2O", "space_group": "Pnna", "property": "refractive index and optical absorption", "method": {"name": "r²SCAN by independent particles, moved to HSE06's gap, without excitons, local fields, phonons or spin–orbit coupling", "program": "dft", "known_error": "In our tests on 54 crystals with direct gaps over 1.2 eV, it missed the refractive index measured below the gap by 3% on average, while Abbe numbers were about a quarter too high, and absorption near the edge was often only half the measured."}, "notes": ["The onsets share the error of HSE06's gap. In our tests on 19 crystals other than halides to which it gave over 6 eV, HSE06 missed the measured gap, mostly an edge of absorption, by 0.65 eV on average, and was usually too narrow.", "The remaining notes are on the crystal's structure and ground state.", "The gap of a halide in r²SCAN is typically 25 to 35% too narrow, by our tests."], "structure": {"cell": {"a": 10.398, "b": 7.873, "c": 6.044}, "sites": [["Na", "4d", 0.2289, 0.25, 0.25], ["H", "8e", 0.1764, 0.5105, 0.9276], ["P", "4a", 0, 0, 0], ["O", "4c", 0.25, 0, 0.4757], ["F", "8e", -0.0014, 0.5472, 0.7602], ["F", "8e", 0.0987, 0.6544, 0.4553], ["F", "8e", 0.1204, 0.1267, 0.9588]], "relaxed_in": "r²SCAN", "starting_structure": "a measured one from the Crystallography Open Database"}, "values": {"refractive_index_at_long_wavelengths": 1.35, "electronic_permittivity": 1.81, "refractive_index_at_589_nm": 1.35, "refractive_index_at_589_nm_by_polarisation": {"along a": 1.36, "along b": 1.34, "along c": 1.35}, "birefringence_at_long_wavelengths": 0.018, "birefringence_at_589_nm": 0.018, "abbe_number": 130, "onset_of_direct_absorption_at_1_per_μm_eV": 8.91, "onset_above_band_gap_eV": 0.23, "onset_of_direct_absorption_at_10_per_μm_eV": 10.77, "direct_absorption_at_589_nm_per_μm": 0, "efficiency_of_an_ideal_solar_cell_0.5_μm_thick_by_direct_absorption_percent": 0.0}, "ground_state": {"method": "r²SCAN", "program": "dft", "energy_above_hull_meV_per_atom": 7, "magnetic_order": "none"}, "notes_on_the_results": {"notes": ["Every transition is moved up by 1.31 eV, which makes the least direct gap 8.68 eV, as in HSE06. That is also its band gap.", "The transition across r²SCAN's least direct gap, at Γ, is forbidden or nearly so: its Kane energy 2|p|²/m is under 0.01 eV. The first transition at that point whose mean Kane energy is 1 eV or more lies 1.69 eV higher.", "Some polarisation reaches 1 per μm at 8.74 eV, and at 10.35 eV all of them do, a spread of 1.62 eV. By axis, it is first reached at 10.31 eV along a, 8.74 eV along b and 10.35 eV along c.", "Up to 16 eV, the mean ε₂, smoothed by 0.1 eV, has a peak of 0.71 at 13.2 eV."]}, "run_times": {"this_property": ["HSE06 single point with band energies (44 atoms, 12 k-points, bands at 6 k-points): 38 s on 16 vCPUs (AMD EPYC).", "r²SCAN single point with independent-particle optics (44 atoms, 36 k-points, 129 empty bands, k·p interpolation between the k-points): 12 min on 4 vCPUs (AMD EPYC).", "r²SCAN single point with independent-particle optics (44 atoms, 36 k-points, 1 k-point for the optics, 88 empty bands): 21 s on 16 vCPUs (AMD EPYC).", "Together these used 65 vCPU-minutes."]}}